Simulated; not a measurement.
{"formula": "NaAc2InS5", "space_group": "Cmc2_1", "property": "Bader charges", "method": {"name": "r²SCAN, with Bader's analysis of the density", "program": "our DFT code", "known_error": "In our tests on over 100 crystals, our DFT code's and VASP's mean charges of an element differed by 0.01 e in the median, and by about 0.3 e at most, in perchlorates, where our DFT code's match a calculation with all the electrons."}, "notes": ["Sites are numbered by element in the order of the structure's list, and are given only where an element's atoms differ by 0.05 e or more.", "A Bader charge is not an oxidation state: in a salt it's usually smaller, and in an alloy it also counts how the atoms share the space.", "Our own script averages the atoms' charges, and gives any maximum of the density on a bond between two like atoms of a non-metal or metalloid to those atoms.", "The values leave out spin–orbit coupling.", "The remaining notes are on the crystal's structure and ground state.", "The gap in r²SCAN is typically 20 to 30% too narrow, by our tests."], "structure": {"cell": {"a": 4.18, "b": 17.557, "c": 12.161}, "sites": [["Na", "4a", 0, 0.2108, 0], ["In", "4a", 0, 0.4435, 0.4434], ["Ac", "4a", 0, 0.1215, 0.6714], ["Ac", "4a", 0, 0.1374, 0.294], ["S", "4a", 0, 0.0448, 0.0519], ["S", "4a", 0, 0.2915, 0.6584], ["S", "4a", 0, 0.3176, 0.3416], ["S", "4a", 0, 0.3661, 0.9894], ["S", "4a", 0, 0.4955, 0.7609]], "relaxed_in": "r²SCAN", "starting_structure": "a calculated one from the Alexandria database"}, "values": {"mean_charges_e": {"Na": 0.85, "In": 1.33, "Ac": 2.1, "S": -1.27}, "charges_of_unlike_sites_e": {"S1": -1.05, "S2": -1.39, "S3": -1.3, "S4": -1.42, "S5": -1.21}, "mean_basin_volumes_Å3": {"Na": 8.7, "In": 17.4, "Ac": 24.3, "S": 29.7}}, "ground_state": {"method": "r²SCAN", "program": "our DFT code", "energy_above_hull_meV_per_atom": 12, "magnetic_order": "none"}, "run_times": {"this_property": ["Our DFT code, r²SCAN single point with Bader charges (18 atoms, 120 k-points): 26 s on 16 vCPUs (Intel Xeon)."]}}